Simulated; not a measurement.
{"about": "The threshold displacement energy is the least kinetic energy that one atom of a crystal has to be given for a defect to be left behind. It decides which ions and electrons damage the crystal in plasma etching, ion implantation and electron microscopy, and it depends strongly on the direction of the kick.", "case": "B, bonded to 3 N, in BN (hexagonal BN structure), kicked in one direction (random direction 3, along [0.82 0.18 −1 0.92], 69° from pointing at a bonded neighbour)", "series": ["Displacing B, bonded to 3 N, in BN (hexagonal BN structure), as the kick's direction (indexed in hexagonal axes) changes", "Displacing an atom A, bonded to 3 X, in crystals AX of the hexagonal BN structure, with the kick's direction fixed (random direction 3, along [0.82 0.18 −1 0.92], 69° from pointing at a bonded neighbour), as the crystal changes"], "method": "Born–Oppenheimer molecular dynamics in r²SCAN, in VASP (plane waves to 400 eV, the PAW files B_GW, N_GW_new, the Γ point alone, no spin, and Gaussian smearing of 0.1 eV), in a cell of 192 atoms at the lattice constants of r²SCAN+rVV10. One atom of the relaxed crystal is given the kick, and our own velocity Verlet integrator moves the atoms on VASP's forces. Friction on the half of the atoms that lie farthest from the kick stands in for the rest of the crystal. A trajectory ends once every atom is back on a site of its own element, though not necessarily its first one, or once the damage has stopped changing. What is left is then relaxed, and counts as damage if an atom is still out of place and the cell lies over 0.5 eV above the perfect one. The kick is raised in strides of 20%, or more while no atom gets far, and the first stride that leaves damage is halved. Where an atom first went over 1.8 bonds and came back, at under two thirds of the threshold, the kicks 9.5% on either side are tried too. This is the bulk crystal, in which the next layer stops an atom that would leave a monolayer.", "limits": "The nuclei are classical and start at rest, with no thermal or zero-point motion, which would blur the threshold. The electrons stay in their lowest state without spin, so excited states and doping play no part. The cell as a whole is neutral, though a vacancy and an interstitial in it can take opposite charges. Damage counts as lasting if it's still there at the end, however small the barrier to its healing, so much of it may not survive at room temperature. A stronger kick doesn't always leave more damage, and a narrow window of damage can be missed between the kicks that were tried, or below them.", "tests_of_the_method": "The cell's size, the friction and the rules for ending a trajectory were tested without DFT, on 180 thresholds in eight classical models of Si, diamond, SiC, GaN, CdTe, quartz and MgO, against longer runs in cells of about 4,000 atoms with no friction, and with the damage relaxed in both. Of the thresholds for any damage, 60% were the same and 86% within 20%, but 8% differed by over a factor of 1.5, and those for a vacancy and an interstitial did about as well. In the same models a search in steps of 9.5% found a lower window of damage in a tenth of the cases, a median 30% lower. The PAW files' errors at short range are from two free atoms' energy in r²SCAN, in VASP at 400 eV, less that with all electrons, in PySCF. Of 24 relaxed vacancy–interstitial pairs that were drawn at random (in Al2O3, AlN, GaAs, Ge, MgO, Si3N4, SiC, SiGe, SiO2), and run for 0.5 ps at about 250 K, 24 lasted. ", "lab_check": "In crystals of this sort these thresholds haven't been checked against measurements. In oxides, the same method's least thresholds for O came out 60% and 72% under two measured ones.", "crystal_in_r²SCAN": {"name": "BN (hexagonal BN structure)", "axes_in_which_directions_are_indexed_Å": {"a": [2.498, 0.0, 0.0], "b": [-1.249, 2.164, 0.0], "c": [0.0, 0.0, 6.498]}, "volume_per_atom_Å³": 8.78, "masses_Da": {"B": 10.81, "N": 14.01}, "shortest_distance_between_the_supercell's_images_Å": 13.0, "the_struck_atom's_bonds_Å": {"N": [1.44, 1.44, 1.44]}, "note": "The cell, and so its axes and volume, are r²SCAN+rVV10's.", "the_struck_atom's_Bader_charge": 2.22, "mean_Bader_charges": {"B": 2.21, "N": -2.22}}, "direction": {"name": "random direction 3, along [0.82 0.18 −1 0.92], 69° from pointing at a bonded neighbour", "unit_vector": [0.427, 0.357, 0.83], "atoms_near_its_line": [{"element": "N", "ahead_Å": 0.28, "aside_Å": 1.42}, {"element": "N", "ahead_Å": 0.52, "aside_Å": 1.35}, {"element": "N", "ahead_Å": 4.01, "aside_Å": 0.87}, {"element": "B", "ahead_Å": 4.28, "aside_Å": 0.74}]}, "threshold_displacement_energy_in_r²SCAN": {"for_any_lasting_damage": {"eV": 34.2, "between_eV": [32.6, 35.7]}, "for_a_vacancy_and_an_interstitial": {"eV": 34.2, "between_eV": [32.6, 35.7]}, "about": "Each is the middle of the two kicks that it lies between. The second needs an empty site: one that is left over when as many sites as possible are each given an atom of their own, within 0.8 of their shortest bond, or 0.65 for an atom of another element that has a nearer site. The second is usually sought up to three times the first, or 153 eV. The first also counts switched bonds and swapped atoms, if they cost over 0.5 eV. Either counts damage among any of the crystal's elements, and not only the struck one."}, "kicks_tried_in_r²SCAN": [{"kick_eV": 11.9, "outcome": "no damage: the crystal healed", "farthest_move_of_the_struck_atom_Å": 1.49, "most_kinetic_energy_of_another_atom_eV": 1.4, "fs": 122, "steps": 66, "drift_in_energy_as_percent_of_the_kick": 1.3}, {"kick_eV": 14.3, "outcome": "no damage: the crystal healed", "farthest_move_of_the_struck_atom_Å": 1.74, "most_kinetic_energy_of_another_atom_eV": 1.7, "fs": 96, "steps": 58, "drift_in_energy_as_percent_of_the_kick": 0.9}, {"kick_eV": 17.2, "outcome": "no damage: the crystal healed", "farthest_move_of_the_struck_atom_Å": 2.09, "most_kinetic_energy_of_another_atom_eV": 1.8, "fs": 94, "steps": 64, "drift_in_energy_as_percent_of_the_kick": 1.5}, {"kick_eV": 18.8, "outcome": "no damage: the crystal healed", "farthest_move_of_the_struck_atom_Å": 2.31, "most_kinetic_energy_of_another_atom_eV": 2.3, "fs": 138, "steps": 91, "drift_in_energy_as_percent_of_the_kick": 0.3}, {"kick_eV": 20.6, "outcome": "no damage: the crystal healed", "farthest_move_of_the_struck_atom_Å": 2.6, "most_kinetic_energy_of_another_atom_eV": 1.6, "fs": 124, "steps": 84, "drift_in_energy_as_percent_of_the_kick": 0.4}, {"kick_eV": 22.6, "outcome": "no damage: the crystal healed", "farthest_move_of_the_struck_atom_Å": 2.92, "most_kinetic_energy_of_another_atom_eV": 3.5, "fs": 105, "steps": 83, "drift_in_energy_as_percent_of_the_kick": 0.0}, {"kick_eV": 24.8, "outcome": "no damage: the crystal healed", "farthest_move_of_the_struck_atom_Å": 3.18, "most_kinetic_energy_of_another_atom_eV": 2.8, "fs": 148, "steps": 108, "drift_in_energy_as_percent_of_the_kick": 0.7}, {"kick_eV": 29.7, "outcome": "no damage: the crystal healed", "farthest_move_of_the_struck_atom_Å": 3.52, "most_kinetic_energy_of_another_atom_eV": 2.6, "fs": 127, "steps": 96, "drift_in_energy_as_percent_of_the_kick": -0.2}, {"kick_eV": 32.6, "outcome": "no damage: the crystal healed", "farthest_move_of_the_struck_atom_Å": 3.79, "most_kinetic_energy_of_another_atom_eV": 2.1, "fs": 276, "steps": 159, "drift_in_energy_as_percent_of_the_kick": -1.2}, {"kick_eV": 35.7, "outcome": "damage (empty sites: 1 B; atoms between sites or sharing one: 1 B and 1 N)", "farthest_move_of_the_struck_atom_Å": 5.91, "most_kinetic_energy_of_another_atom_eV": 2.8, "stored_energy_eV": 15.69, "fs": 262, "steps": 131, "drift_in_energy_as_percent_of_the_kick": -0.6}], "course_of_the_weakest_damaging_kick_in_r²SCAN": {"kick_eV": 35.7, "columns": ["fs", "the struck atom's distance from its site, Å", "its kinetic energy, eV", "the cell's potential energy, eV"], "rows": [[2.23, 0.55, 32.8, 2.9], [3.13, 0.77, 30.88, 4.78], [4.53, 1.09, 27.75, 7.78], [7.01, 1.61, 22.7, 12.42], [10.33, 2.25, 18.27, 16.34], [15.37, 3.08, 12.32, 21.34], [23.22, 3.75, 2.23, 26.25], [35.12, 4.15, 1.06, 27.94], [51.38, 4.75, 2.17, 27.18], [76.3, 5.33, 0.12, 26.03], [115.1, 5.85, 1.12, 23.64], [173.04, 5.78, 0.38, 21.91], [256.26, 5.4, 0.06, 18.99]], "highest_potential_energy": {"eV": 27.94, "as_percent_of_the_kick": 78, "fs": 35.1, "the_struck_atom's_distance_from_its_site_Å": 4.15}, "most_kinetic_energy_of_another_atom": {"element": "N", "eV": 2.76, "fs": 26.1}, "closest_approaches_Å": {"B–B": 1.24, "B–N": 1.14, "N–N": 2.08}, "error_of_the_PAW_files_for_two_free_atoms_that_close_as_percent_of_the_kick": {"B–B": -0.1, "B–N": -0.1}}, "what_it_leaves_in_r²SCAN": {"kick_eV": 35.7, "the_struck_atom_ends": "between sites, 5.5 Å from its start", "empty_sites": [{"element": "B", "from_the_struck_atom's_site_Å": 0.0}], "atoms_out_of_place": 2, "those_atoms": [{"atom": "the struck B (number 0)", "moved_Å": 5.55, "nearest_site": "B", "from_that_site_Å": 1.63, "from_the_nearest_empty_site_or_its_periodic_image_Å": 5.55, "neighbours_Å": [["N", 1.44], ["N", 1.54], ["B", 1.57]]}, {"atom": "another N (number 46)", "moved_Å": 0.87, "nearest_site": "N", "from_that_site_Å": 0.87, "from_the_nearest_empty_site_or_its_periodic_image_Å": 4.82, "neighbours_Å": [["B", 1.44], ["B", 1.47], ["B", 1.47]]}], "atoms_that_took_a_like_atom's_site": 0, "stored_energy_eV": 15.69, "stored_as_percent_of_the_kick": 44}, "energies_by_method": {"about": "Single points in VASP, without spin, on the r²SCAN structures from the kick of 35.7 eV, each less the perfect cell's energy in the same method. They show how far the methods agree on the energies behind the threshold, and aren't thresholds themselves.", "potential_energy_of_its_highest_frame": {"r²SCAN": {"eV": 27.94}, "PBEsol": {"eV": 26.59, "percent_over_r²SCAN": -4.8}, "RPBE": {"eV": 26.81, "percent_over_r²SCAN": -4.0}, "HSE06": {"eV": 29.08, "percent_over_r²SCAN": 4.1}, "with_other_settings": {"r²SCAN on four k-points": {"eV": 27.94, "percent_over_r²SCAN": 0.0}}, "the_methods_agree_on_its_sign": true}, "energy_stored_in_the_relaxed_damage": {"r²SCAN": {"eV": 15.69}, "PBEsol": {"eV": 15.0, "percent_over_r²SCAN": -4.4}, "RPBE": {"eV": 14.96, "percent_over_r²SCAN": -4.7}, "HSE06": {"eV": 16.9, "percent_over_r²SCAN": 7.7}, "with_other_settings": {"r²SCAN on four k-points": {"eV": 15.71, "percent_over_r²SCAN": 0.1}}, "the_methods_agree_on_its_sign": true}, "spin": "In r²SCAN, from parallel moments on the atoms around the damage, spin lowers its energy by 1.12 eV (7%), with a net moment of 2.0 μB."}, "projectiles_from_r²SCAN's_threshold_for_any_damage": {"about": "The least energy with which each could hand a free atom of this element 34.2 eV, in one head-on collision. These aren't a real ion's thresholds: it loses energy on its way in and pushes on several atoms at once, but in a compound can hand on more by way of another element's atom.", "ions_eV": {"H": 110.0, "He": 43.4, "B": 34.2, "F": 37.0, "Ar": 51.0, "As": 77.6, "Xe": 122.0}, "electron_keV": 147.0}, "structures": {"about": "Lengths are in Å, positions are Cartesian, and atoms are counted from 0.", "primitive_cell": {"symbols": ["B", "B", "N", "N"], "cell": [[2.4985, 0.0, 0.0], [-1.2492, 2.1637, 0.0], [0.0, 0.0, 6.4979]], "positions": [[0.0, 1.4425, 1.6245], [1.2492, 0.7212, 4.8734], [0.0, 1.4425, 4.8734], [1.2492, 0.7212, 1.6245]]}, "struck_atom_of_the_primitive_cell": 0, "supercell_in_primitive_vectors": [[0, 0, 2], [5, 4, 1], [-1, 4, 1]], "struck_atom_of_the_supercell": {"number": 0, "starts_at": [0.0, 1.442, 1.624]}, "supercell_after_the_kick_of_35.7_eV": {"symbols": ["B", "B", "N", "N", "B", "B", "N", "N", "B", "B", "N", "N", "B", "B", "N", "N", "B", "B", "N", "N", "B", "B", "N", "N", "B", "B", "N", "N", "B", "B", "N", "N", "B", "B", "N", "N", "B", "B", "N", "N", "B", "B", "N", "N", "B", "B", "N", "N", "B", "B", "N", "N", "B", "B", "N", "N", "B", "B", "N", "N", "B", "B", "N", "N", "B", "B", "N", "N", "B", "B", "N", "N", "B", "B", "N", "N", "B", "B", "N", "N", "B", "B", "N", "N", "B", "B", "N", "N", "B", "B", "N", "N", "B", "B", "N", "N", "B", "B", "N", "N", "B", "B", "N", "N", "B", "B", "N", "N", "B", "B", "N", "N", "B", "B", "N", "N", "B", "B", "N", "N", "B", "B", "N", "N", "B", "B", "N", "N", "B", "B", "N", "N", "B", "B", "N", "N", "B", "B", "N", "N", "B", "B", "N", "N", "B", "B", "N", "N", "B", "B", "N", "N", "B", "B", "N", "N", "B", "B", "N", "N", "B", "B", "N", "N", "B", "B", "N", "N", "B", "B", "N", "N", "B", "B", "N", "N", "B", "B", "N", "N", "B", "B", "N", "N", "B", "B", "N", "N", "B", "B", "N", "N"], "cell": [[0.0, 0.0, 12.9958], [7.4954, 8.6549, 6.4979], [-7.4954, 8.6549, 6.4979]], "positions": [[2.18, 3.07, 6.46], [1.33, 0.71, 4.79], [0.09, 1.46, 5.04], [1.25, 0.69, 1.51], [-0.08, 1.45, 8.28], [1.3, 0.71, 11.42], [0.05, 1.43, 11.42], [1.18, 0.73, 8.21], [-1.34, 3.62, 8.32], [0.05, 2.86, 11.48], [-1.19, 3.58, 11.48], [-0.09, 2.9, 8.4], [-1.3, 3.59, 14.67], [0.0, 2.89, 18.21], [-1.22, 3.61, 17.97], [-0.05, 2.98, 14.74], [-2.57, 5.78, 8.15], [-1.19, 5.02, 11.45], [-2.43, 5.74, 11.39], [-1.32, 5.06, 8.27], [-2.56, 5.78, 14.62], [-1.22, 5.05, 17.94], [-2.45, 5.77, 17.87], [-1.31, 5.07, 14.64], [-3.82, 7.94, 8.04], [-2.42, 7.17, 11.29], [-3.67, 7.88, 11.18], [-2.56, 7.22, 8.08], [-3.81, 7.93, 14.62], [-2.45, 7.21, 17.85], [-3.7, 7.93, 17.84], [-2.56, 7.23, 14.61], [-5.08, 10.11, 8.05], [-3.65, 9.3, 11.07], [-4.9, 10.02, 11.1], [-3.8, 9.38, 8.02], [-5.07, 10.06, 14.63], [-3.7, 9.37, 17.85], [-4.94, 10.09, 17.86], [-3.82, 9.39, 14.61], [1.11, 3.66, 8.39], [2.55, 2.87, 11.41], [1.31, 3.59, 11.44], [2.37, 2.93, 7.98], [1.19, 3.6, 14.65], [2.93, 2.65, 18.14], [1.11, 3.71, 18.72], [2.45, 2.9, 14.58], [-0.09, 5.8, 8.3], [1.31, 5.03, 11.45], [0.06, 5.75, 11.45], [1.17, 5.08, 8.4], [-0.06, 5.78, 14.64], [1.26, 5.08, 18.22], [0.03, 5.77, 17.97], [1.2, 5.07, 14.65], [-1.32, 7.95, 8.09], [0.07, 7.19, 11.39], [-1.18, 7.91, 11.32], [-0.07, 7.23, 8.19], [-1.31, 7.94, 14.6], [0.04, 7.21, 17.89], [-1.2, 7.93, 17.85], [-0.06, 7.23, 14.62], [-2.56, 10.11, 8.02], [-1.17, 9.35, 11.23], [-2.41, 10.06, 11.11], [-1.31, 9.38, 8.03], [-2.56, 10.11, 14.6], [-1.2, 9.37, 17.85], [-2.45, 10.09, 17.83], [-1.32, 9.39, 14.59], [-3.78, 12.3, 14.65], [-2.44, 11.53, 17.86], [-3.69, 12.25, 17.87], [-2.58, 11.55, 14.62], [-3.81, 12.27, 21.07], [-2.38, 11.52, 24.07], [-3.62, 12.24, 24.11], [-2.55, 11.55, 21.02], [2.42, 5.79, 8.29], [3.81, 5.04, 11.4], [2.56, 5.76, 11.42], [3.67, 5.06, 8.22], [2.44, 5.78, 14.62], [3.81, 5.01, 17.82], [2.55, 5.72, 18.04], [3.69, 5.06, 14.59], [1.18, 7.95, 8.18], [2.57, 7.2, 11.41], [1.32, 7.92, 11.39], [2.43, 7.22, 8.22], [1.19, 7.94, 14.62], [2.55, 7.18, 17.95], [1.3, 7.91, 17.93], [2.44, 7.23, 14.62], [-0.06, 10.11, 8.06], [1.32, 9.36, 11.35], [0.08, 10.08, 11.28], [1.19, 9.38, 8.11], [-0.06, 10.11, 14.6], [1.3, 9.36, 17.9], [0.06, 10.08, 17.86], [1.18, 9.39, 14.61], [-1.31, 12.28, 14.63], [0.06, 11.53, 17.86], [-1.19, 12.25, 17.85], [-0.07, 11.55, 14.6], [-1.31, 12.27, 21.03], [0.09, 11.52, 24.24], [-1.15, 12.25, 24.16], [-0.06, 11.55, 21.04], [-2.55, 14.44, 14.68], [-1.19, 13.7, 17.86], [-2.43, 14.42, 17.88], [-1.32, 13.71, 14.64], [-2.56, 14.43, 21.08], [-1.18, 13.69, 24.25], [-2.44, 14.4, 24.29], [-1.31, 13.71, 21.06], [3.69, 7.95, 8.17], [5.07, 7.21, 11.38], [3.82, 7.92, 11.4], [4.93, 7.21, 8.17], [3.69, 7.94, 14.63], [5.05, 7.19, 17.88], [3.79, 7.9, 17.91], [4.94, 7.23, 14.62], [2.44, 10.11, 8.12], [3.82, 9.37, 11.39], [2.57, 10.08, 11.36], [3.68, 9.38, 8.14], [2.43, 10.11, 14.63], [3.8, 9.35, 17.93], [2.55, 10.08, 17.91], [3.68, 9.39, 14.65], [1.18, 12.27, 14.61], [2.55, 11.52, 17.91], [1.31, 12.24, 17.87], [2.43, 11.55, 14.63], [1.19, 12.27, 21.07], [2.56, 11.53, 24.33], [1.32, 12.25, 24.3], [2.44, 11.55, 21.09], [-0.06, 14.44, 14.61], [1.31, 13.69, 17.85], [0.06, 14.41, 17.85], [1.19, 13.71, 14.59], [-0.06, 14.43, 21.09], [1.31, 13.69, 24.31], [0.06, 14.41, 24.31], [1.19, 13.71, 21.08], [-1.3, 16.61, 14.63], [0.07, 15.86, 17.83], [-1.18, 16.59, 17.88], [-0.06, 15.86, 14.6], [-1.31, 16.6, 21.15], [0.05, 15.86, 24.37], [-1.2, 16.57, 24.39], [-0.06, 15.88, 21.14], [4.97, 10.11, 8.14], [6.33, 9.38, 11.42], [5.07, 10.09, 11.41], [6.12, 9.34, 8.13], [4.93, 10.11, 14.71], [6.3, 9.36, 17.95], [5.05, 10.08, 17.94], [6.18, 9.39, 14.72], [3.68, 12.27, 14.66], [5.05, 11.52, 17.96], [3.8, 12.24, 17.92], [4.92, 11.55, 14.73], [3.7, 12.27, 21.11], [5.05, 11.53, 24.38], [3.8, 12.25, 24.34], [4.93, 11.55, 21.14], [2.43, 14.44, 14.58], [3.81, 13.68, 17.88], [2.56, 14.4, 17.83], [3.68, 13.71, 14.62], [2.44, 14.43, 21.1], [3.8, 13.7, 24.35], [2.55, 14.42, 24.34], [3.69, 13.71, 21.1], [1.17, 16.61, 14.55], [2.56, 15.84, 17.74], [1.31, 16.58, 17.77], [2.44, 15.87, 14.55], [1.18, 16.58, 21.16], [2.55, 15.86, 24.35], [1.3, 16.58, 24.37], [2.43, 15.88, 21.12]]}}, "run_times": ["r²SCAN+rVV10 relaxation of the crystal's own cell in VASP (4 atoms): 203 s on 16 vCPUs (Intel Xeon).", "r²SCAN relaxation in VASP (192 atoms): 272 s on 32 vCPUs (Intel Xeon).", "a leg of a r²SCAN trajectory in VASP, 13 runs (192 atoms): 755 to 3,652 s each on 32 vCPUs (AMD EPYC, Intel Xeon).", "r²SCAN relaxation after a trajectory, in VASP (192 atoms): 491 s on 32 vCPUs (AMD EPYC).", "single points in VASP (r²SCAN, PBEsol, RPBE), 3 runs (192 atoms): 157 to 296 s each on 32 vCPUs (AMD EPYC, Intel Xeon).", "single point in VASP (r²SCAN), 4 runs (192 atoms): 174 to 866 s each on 32 vCPUs (AMD EPYC).", "single points in VASP (r²SCAN, HSE06), 3 runs (192 atoms): 625 to 1,879 s each on 32 vCPUs (AMD EPYC).", "r²SCAN single point in VASP, with Bader's charges by critic2 (192 atoms): 228 s on 32 vCPUs (AMD EPYC)."]}